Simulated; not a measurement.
{"formula": "KGe3AsP2", "space_group": "Pmc2_1", "property": "electric field gradients and quadrupole couplings", "method": {"name": "r²SCAN+rVV10", "program": "dft", "known_error": "In our tests on 74 crystals, 83 quadrupole couplings of various elements lay typically 10% from the measured ones, and within 25% four times in five, though small ones can be far off."}, "notes": ["The gradients are for atoms at rest. Vzz is the tensor's principal value of largest size. A coupling is the size of eQVzz/h, for the isotope's tabulated quadrupole moment Q (Stone, IAEA, INDC(NDS)-0833, 2021). A site's number counts its element's sites in the structure's order.", "The remaining notes are on the crystal's structure and ground state.", "The gap in r²SCAN+rVV10 is typically 20 to 30% too narrow, by our tests."], "values": {"sites": {"K": {"Vzz_1e21_V_per_m2": -2.28, "asymmetry": 0.62, "isotope": "39K", "quadrupole_coupling_size_MHz": 3.32, "highest_NQR_line_MHz": 1.76}, "Ge1": {"Vzz_1e21_V_per_m2": -10.8, "asymmetry": 0.09, "isotope": "73Ge", "quadrupole_coupling_size_MHz": 51.4, "highest_NQR_line_MHz": 8.56}, "Ge2": {"Vzz_1e21_V_per_m2": -5.9, "asymmetry": 0.07, "isotope": "73Ge", "quadrupole_coupling_size_MHz": 28.0, "highest_NQR_line_MHz": 4.66}, "Ge3": {"Vzz_1e21_V_per_m2": -3.3, "asymmetry": 0.17, "isotope": "73Ge", "quadrupole_coupling_size_MHz": 15.7, "highest_NQR_line_MHz": 2.6}, "As": {"Vzz_1e21_V_per_m2": -7.23, "asymmetry": 0.46, "Vzz_axis": "at 55° to its shortest bond (to Ge)", "isotope": "75As", "quadrupole_coupling_size_MHz": 54.4, "highest_NQR_line_MHz": 28.1}, "P1": {"Vzz_1e21_V_per_m2": -5.92, "asymmetry": 0.2}, "P2": {"Vzz_1e21_V_per_m2": -6.66, "asymmetry": 0.76}}}, "structure": {"cell": {"a": 3.693, "b": 9.138, "c": 10.583}, "sites": [["K", "2a", 0, 0.1024, 0], ["Ge", "2a", 0, 0.2479, 0.291], ["Ge", "2a", 0, 0.486, 0.8596], ["Ge", "2b", 0.5, 0.3348, 0.5909], ["As", "2b", 0.5, 0.4192, 1.0024], ["P", "2a", 0, 0.2838, 0.721], ["P", "2b", 0.5, 0.1738, 0.4223]], "relaxed_in": "r²SCAN+rVV10", "starting_structure": "a calculated one, made by putting other elements into a structure from the Materials Project or the Crystallography Open Database and relaxing it with the learned potential PET-OMat"}, "ground_state": {"method": "r²SCAN+rVV10", "program": "dft", "energy_above_hull_meV_per_atom": 14, "magnetic_order": "none"}, "notes_on_the_results": {"notes": ["By Löwdin's projections, As's p orbital along the axis of Vzz holds 1.33 electrons, and the two across it 1.11 each on average. These counts move charge from anions to cations, so they compare only between sites with like neighbours, and to about 0.03 electron. In our tests such counts followed large changes of a gradient, but not always those of about 10%."]}, "run_times": {"this_property": ["r²SCAN+rVV10 single point with electric field gradients (14 atoms, 108 k-points): 41 s on 4 vCPUs (Intel Xeon).", "r²SCAN+rVV10 single point (14 atoms, 108 k-points): 61 s on 4 vCPUs (Intel Xeon).", "Together these used 6.8 vCPU-minutes."]}}